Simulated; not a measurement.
{"formula": "Re3B", "space_group": "Cmcm", "property": "relaxed structure and ground state", "method": {"name": "r²SCAN+D3", "program": "dft", "in_general": "The crystal is relaxed with density functional theory in a plane-wave PAW code, using r²SCAN+D3, with spin. That is r²SCAN, a meta-GGA functional, with the D3(BJ) correction for dispersion forces. DFT starts from a learned potential's guess (PET-MAD or PET-OMat) where that lies near the starting structure, and from the starting structure too where the guess goes far. A few collinear magnetic orders are tried wherever a moment survives, and the relaxation keeps the starting symmetry unless such an order lowers it. All this is at 0 K, for perfectly ordered crystals, without zero-point energy, spin–orbit coupling or a Hubbard U. D3 adds an attraction between pairs of atoms, whose strength goes by their elements and their numbers of neighbours. It is used with Becke–Johnson damping and without its three-body term. D4 has one, but its pair terms differ too, since they depend on charges and have other fitted numbers. In the binding between layers, chains or molecules, that difference outweighed the triples in about half of 38 crystals that we compared. For some elements the pairs' strength can change abruptly with the number of neighbours, which put steps of up to 75 meV per atom in the energies of their measured crystals as we scaled the cells. Such steps turned up with Cr, Mn, Fe, Co, Ni, Ge, Mo, Tc, Ru, Pd, In, Sn, W, Re, Tl and Pb, though seldom with some of them.", "caveats": ["This is the usual orthorhombic Re₃B. A monoclinic form has been made under high pressure, of which we have no coordinates."]}, "notes": ["The dispersion term of r²SCAN+D3 can change abruptly with an atom's number of neighbours. As we scaled measured crystals' cells, this put steps of up to 8 meV per atom in the energies of some with Re. We didn't check this crystal or its elements' references for such a step. One could make its cell and energy wrong."], "structure": {"cell": {"a": 2.888, "b": 9.317, "c": 7.257}, "sites": [["Re", "4c", 0, 0.0754, 0.25], ["Re", "8f", 0, 0.3665, 0.0644], ["B", "4c", 0, 0.7542, 0.25]], "relaxed_in": "r²SCAN+D3", "starting_structure": "a measured one from the Crystallography Open Database", "before_relaxation": {"space_group": "Cmcm", "cell": {"a": 2.89, "b": 9.313, "c": 7.258}, "sites": [["Re", "4c", 0, 0.0738, 0.25], ["Re", "8f", 0, 0.3655, 0.062], ["B", "4c", 0, 0.756, 0.25]]}}, "values": {"volume_Å3_per_atom": 12.2, "density_g_per_cm3": 19.37, "formation_energy_eV_per_atom": -0.236, "band_gap_eV": 0.0, "magnetic_order": "none"}, "measured": ["Measured at an unlisted temperature: a = 2.890 Å, b = 9.313 Å and c = 7.258 Å (Acta Chemica Scandinavica, 1960; COD 1511311). The relaxed volume is the same. In the measured cell, the relaxed fractional coordinates put every atom within 0.02 Å of its measured place."], "notes_on_the_results": {"notes": ["Relaxed Re₃B: space group Cmcm, 8 atoms in the primitive cell, 12.20 Å³ per atom, 19.37 g/cm³", "Neighbours: Re1 has 2 B at 2.21 Å (82° apart) and 12 Re at 2.75 to 3.03 Å. Re2 has 3 B (2 at 2.23 and 1 at 2.54 Å, the nearest two 81° apart) and 11 Re at 2.66 to 3.03 Å. B has 8 Re (2 at 2.21, 4 at 2.23 and 2 at 2.54 Å).", "Formation energy: −0.236 eV per atom, from hcp Re (space group P6_3/mmc) and α-rhombohedral B (space group R-3m).", "Magnetism: no moments. No lower state came from starting with parallel spins.", "Band gap (r²SCAN+D3): none, so it is a metal. The density of states at the Fermi level, averaged over about 0.1 eV, is 0.54 per eV per atom."]}, "run_times": {"this_calculation": ["r²SCAN+D3 single point, 5 runs (8 atoms): from 10 s (320 k-points, spin-polarised, light settings) to 22 s (960 k-points) on 4 vCPUs, summing to 67 s.", "r²SCAN+D3 relaxation, 2 runs (8 atoms): 8 s (960 k-points, 5 steps) and 20 s (432 k-points, 6 steps) on 16 vCPUs.", "r²SCAN+D3 single point with band energies (8 atoms, 432 k-points, bands at 396 k-points): 6 s on 16 vCPUs (AMD EPYC).", "s-dftd3, D3 dispersion energies at several volumes (8 atoms): 1 s on 4 vCPUs (AMD EPYC).", "Together these used 14 vCPU-minutes."]}}